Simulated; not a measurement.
{"formula": "Zr2CoB6", "space_group": "Pbam", "property": "orbital make-up of the electronic states", "method": {"name": "r²SCAN, with Löwdin's projections of the states", "program": "our DFT code", "known_error": "In our tests on 61 crystals, our DFT code and VASP agreed within 0.05 eV on a centre and 1 point on a share nine times in ten, but another choice of orbitals often changes a share by 10 to 60% of itself, and typically moves a centre by 0.1 eV, or by 0.3 for an early metal's d and 0.7 for a metal's p."}, "notes": ["Our DFT code projects the states on free atoms' orbitals, made orthogonal by Löwdin's method, and our own script averages over energy, so counts and shares are approximate.", "A shell's centre is the mean energy of the middle 80% of its filled states, over all its element's atoms, and its marks are the means around their 10% and 90% points. Its count includes its share of the bonds, so a formally empty shell has one too.", "Energies are from the Fermi level, and states are counted down to −12 eV, or −17 for Zr 4d and B 2p. A shell may have gaps between its marks, so its centre is a mean and needn't be a level. Weight in a distant band can pull a mark far out, and the centre too.", "Densities of states are of both spins, and are converged to about 5%, except beside narrow peaks and in dips. Those at the Fermi level are averaged over about 0.1 eV, so beside a steep edge they take in its tail.", "The rest of the states lies in shells that aren't named, such as most elements' outer s, or in no orbital, as between the atoms. Most metals' empty p shells aren't projected on, so their neighbours' counts and shares take in part of that weight.", "The remaining notes are on the crystal's structure and ground state.", "r²SCAN puts the magnetic metals Cr, Fe and Co too low in energy beside many of their compounds, so one that has been made can seem unstable, most of all where that element is among its competing phases.", "r²SCAN can give a metal moments that are too large, or that the real one lacks, and can choose the wrong order."], "structure": {"cell": {"a": 8.871, "b": 11.189, "c": 3.39}, "sites": [["Zr", "4g", 0.0564, 0.1306, 0], ["Zr", "4g", 0.1746, 0.4145, 0], ["Co", "4g", 0.143, 0.6809, 0], ["B", "4h", 0.0176, 0.2896, 0.5], ["B", "4h", 0.0522, 0.5647, 0.5], ["B", "4h", 0.1053, 0.9718, 0.5], ["B", "4h", 0.1335, 0.8174, 0.5], ["B", "4h", 0.2038, 0.2386, 0.5], ["B", "4h", 0.249, 0.5806, 0.5]], "relaxed_in": "r²SCAN", "starting_structure": "a calculated one from the Open Quantum Materials Database"}, "values": {"filled_shells": {"Zr 4d": {"electrons_per_atom": 2.9, "centre_eV": -4.06, "lower_mark_eV": -9.4, "upper_mark_eV": -0.9}, "Co 3d": {"electrons_per_atom": 7.7, "centre_eV": -2.71, "lower_mark_eV": -5.1, "upper_mark_eV": -0.8}, "B 2p": {"electrons_per_atom": 2.5, "centre_eV": -5.16, "lower_mark_eV": -9.9, "upper_mark_eV": -2.1}}, "states_at_the_fermi_level_per_eV_per_atom": 0.16, "mean_states_per_eV_per_atom_in_ranges_from_the_fermi_level": {"−1.5 to 0 eV": 0.26, "−0.3 to 0 eV": 0.24, "0 to 0.3 eV": 0.23, "0 to 1.5 eV": 0.25}, "shares_at_the_fermi_level_percent": {"Co 3d": 38, "Zr 4d": 35, "B 2p": 24, "the rest": 3}, "states_at_the_fermi_level_per_eV_per_atom_of_its_element": {"Zr 4d": 0.25, "Co 3d": 0.54, "B 2p": 0.056}}, "ground_state": {"method": "r²SCAN", "program": "our DFT code", "energy_above_hull_meV_per_atom": 20, "magnetic_order": "antiferromagnetic"}, "notes_on_the_results": {"notes": ["Within 1.5 eV of the Fermi level the density of states, per eV and atom and averaged over about 0.1 eV, is highest (0.37) at +0.30 eV. Within 1.5 eV of the Fermi level it is lowest (0.15) at +0.05 eV."]}, "run_times": {"this_property": ["Our DFT code, r²SCAN single point with density of states (36 atoms, 176 k-points, 912-point k-mesh for the density of states, spin-polarised): 9.5 min on 16 vCPUs (Intel Xeon)."]}}